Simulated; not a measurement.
{"formula": "CsPuO4", "space_group": "P2_1/c", "property": "orbital make-up of the electronic states", "method": {"name": "r²SCAN+U (U = 1 eV on Pu), with Löwdin's projections of the states", "program": "dft", "known_error": "We haven't tested it with a U on an f shell, and without a U another choice of orbitals often changes a share by 10 to 60% of itself, and typically moves a centre by 0.1 eV, or by 0.3 for an early metal's d and 0.7 for a metal's p."}, "notes": ["The DFT code projects the states on free atoms' orbitals, made orthogonal by Löwdin's method, and our own script averages over energy, so counts and shares are approximate.", "A shell's centre is the mean energy of the middle 80% of its filled states, over all its element's atoms, and its marks are the means around their 10% and 90% points. Its count includes its share of the bonds, so a formally empty shell has one too.", "What a shell has below the lowest energy that is counted, as in the 2s bands of N, O and F, is left out, so its count can be short.", "Energies are from the valence-band top, and states are counted down to −12 eV, or −17 for Cs 5p. A shell may have gaps between its marks, so its centre is a mean and needn't be a level. Weight in a distant band can pull a mark far out, and the centre too.", "The U lowers the filled states of the shell that it acts on and raises the empty ones, so these figures depend on its size.", "In reality the 5f states of Pu are much changed by spin–orbit coupling and by correlation, which are left out, so their figures are only a rough guide.", "The shares of the highest filled and the lowest empty state are means over any states that are degenerate with them. Those within 0.3 eV can differ, since a flatter band nearby can outweigh that state.", "The rest of the states lies in shells that aren't named, such as most elements' outer s, or in no orbital, as between the atoms. Most metals' empty p shells aren't projected on, so their neighbours' counts and shares take in part of that weight.", "The empty d shell of Cs isn't projected on, so the other atoms' shares take in part of that weight.", "The d shell of Pu is wide enough to take in part of the neighbours' states, so its weight in the filled states can be too high.", "These states are calculated without spin–orbit coupling, which would split Cs 5p.", "The remaining notes are on the crystal's structure and ground state.", "With spin–orbit coupling a gap in r²SCAN+U is usually too narrow, so it needn't be nearer the real one than the gap without.", "r²SCAN+U can choose the wrong magnetic order, or give one to a crystal that really has none."], "caution": "The crystal's structure or ground state is in some doubt; see the notes after the results.", "values": {"filled_shells": {"Cs 5p": {"electrons_per_atom": 5.9, "centre_eV": -6.24, "lower_mark_eV": -6.6, "upper_mark_eV": -5.0}, "Pu 6d": {"electrons_per_atom": 1.6, "centre_eV": -3.16, "lower_mark_eV": -4.7, "upper_mark_eV": -2.0}, "Pu 5f": {"electrons_per_atom": 4.8, "centre_eV": -1.66, "lower_mark_eV": -3.1, "upper_mark_eV": -0.4}, "O 2p": {"electrons_per_atom": 4.4, "centre_eV": -2.14, "lower_mark_eV": -3.7, "upper_mark_eV": -0.4}}, "shares_within_0.3_eV_of_the_valence_band_top_percent": {"O 2p": 72, "Pu 5f": 20, "the rest": 8}, "shares_within_0.3_eV_of_the_conduction_band_bottom_percent": {"Pu 5f": 84, "O 2p": 13, "Pu 6d": 1, "the rest": 3}, "shares_of_the_highest_filled_state_percent": {"O 2p": 65, "Pu 5f": 26, "the rest": 9}, "shares_of_the_lowest_empty_state_percent": {"Pu 5f": 89, "O 2p": 9, "the rest": 2}}, "structure": {"cell": {"a": 6.434, "b": 8.265, "c": 8.331, "beta": 91.29}, "sites": [["Cs", "4e", 0.4789, 0.2171, 0.2459], ["Pu", "2a", 0, 0, 0], ["Pu", "2c", 0, 0, 0.5], ["O", "4e", 0.0718, 0.5136, 0.2262], ["O", "4e", 0.0882, 0.2241, 0.0033], ["O", "4e", 0.2663, 0.5596, 0.5408], ["O", "4e", 0.2677, 0.5436, 0.9546]], "relaxed_in": "r²SCAN+U (U = 1 eV on Pu)", "starting_structure": "a guess, made by putting other elements into another crystal's structure, and relaxing or resizing it with learned potentials"}, "ground_state": {"method": "r²SCAN+U", "program": "dft", "energy_above_hull_meV_per_atom": 0, "magnetic_order": "ferrimagnetic"}, "notes_on_the_results": {"notes": ["The highest energy at which Cs 5p holds most of the states is −5.80 eV, and the next band begins 1.60 eV above that.", "The remaining notes are on the crystal's structure and ground state.", "The ground state's moments on plutonium are the spins alone, without the orbital moments that spin–orbit coupling brings. The real moments on plutonium, and their order, may be quite different, or they may vanish.", "Its opposed Pu moments are equal, as in an antiferromagnet, and it counts as ferrimagnetic only because no symmetry relates their sites.", "The electrons with a U may settle in several states, and this is the lowest that a search found in this cell."]}, "run_times": {"this_property": ["r²SCAN+U single point with density of states (24 atoms, 36 k-points, 441-point k-mesh for the density of states, spin-polarised): 1.8 min on 16 vCPUs (AMD EPYC)."]}}